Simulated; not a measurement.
{"formula": "CaSiP2", "space_group": "P4_12_12", "property": "elastic stiffness", "method": {"name": "r²SCAN, from the stresses under strains of about 1% with the atoms relaxed, at 0 K", "program": "dft", "known_error": "In our tests of r²SCAN on semiconductors and insulators without moments, the bulk modulus was typically 6% from the measured one (167 crystals), and the shear modulus 4%, mostly too high (57)."}, "notes": ["The constants are the independent ones, in Voigt's notation, with x along a and y in the plane of a and b.", "The first three moduli are a polycrystal's, as Hill's means of Reuss's and Voigt's bounds, and they give the sound speeds and the Debye temperature. The hydrostatic bulk modulus is a single crystal's, in the limit of zero pressure. The minimum conductivity is Cahill's estimate of what vibrations alone would carry in the same solid fully disordered, at high temperature, and isn't the crystal's.", "An elastically stable crystal can still have unstable vibrations.", "The remaining notes are on the crystal's structure and ground state.", "The gap in r²SCAN is typically 20 to 30% too narrow, by our tests."], "structure": {"cell": {"a": 7.185, "c": 26.24}, "sites": [["Ca", "8b", 0.1229, 0.1544, 0.0689], ["Ca", "8b", 0.1286, 0.3444, 0.6858], ["Si", "8b", 0.1148, 0.627, 0.7943], ["Si", "8b", 0.1157, 0.124, 0.8], ["P", "4a", 0.3653, 0.3653, 0], ["P", "4a", 0.8831, 0.8831, 0], ["P", "8b", 0.0668, 0.8688, 0.8482], ["P", "8b", 0.072, 0.3821, 0.8474], ["P", "8b", 0.1132, 0.6324, 0.4917]], "relaxed_in": "r²SCAN", "starting_structure": "a calculated one from the Materials Project"}, "values": {"bulk_modulus_GPa": 64.7, "shear_modulus_GPa": 37.7, "young_modulus_GPa": 94.7, "poisson_ratio": 0.26, "elastically_stable": true, "elastic_constants_GPa": {"C11": 144, "C12": 18.2, "C13": 34.4, "C33": 119, "C44": 35.4, "C66": 21.8}, "density_g_per_cm3": 2.55, "hydrostatic_bulk_modulus_GPa": 64.6, "bulk_modulus_bounds_GPa": [64.6, 64.7], "shear_modulus_bounds_GPa": [35.5, 40.0], "universal_anisotropy_index": 0.63, "bulk_over_shear_modulus": 1.71, "young_moduli_along_x_y_z_GPa": [134, 134, 105], "linear_compressibilities_along_x_y_z_per_TPa": [4.98, 4.98, 5.5], "longitudinal_sound_speed_km_per_s": 6.71, "transverse_sound_speed_km_per_s": 3.84, "mean_sound_speed_km_per_s": 4.27, "debye_temperature_K": 460, "minimum_lattice_thermal_conductivity_W_per_m_K": 1.0}, "ground_state": {"method": "r²SCAN", "program": "dft", "energy_above_hull_meV_per_atom": 14, "magnetic_order": "none"}, "notes_on_the_results": {"notes": ["The remaining notes are on the crystal's structure and ground state.", "An estimate puts this formula's other structure higher. It rests on a stored DFT result in the DFT code's r²SCAN+rVV10, shifted by a fit to the scale of the DFT code's r²SCAN. Only the shift depends on a structure that a learned potential relaxed."]}, "run_times": {"this_property": ["r²SCAN relaxation in a fixed cell for the elastic constants, 2 runs (64 atoms, 16 k-points, 5 steps): 1.9 to 2.0 min each on 16 vCPUs (AMD EPYC).", "r²SCAN relaxation in a fixed cell for the elastic constants, 3 runs (64 atoms, 16 k-points): from 2.7 min (4 steps) to 3.4 min (3 steps) on 4 vCPUs, summing to 8.9 min.", "Together these used 99 vCPU-minutes."]}}